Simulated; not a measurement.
{"formula": "YPd4Au3O12", "space_group": "Im-3", "property": "Bader charges", "method": {"name": "r²SCAN, with Bader's analysis of the density", "program": "our DFT code", "known_error": "In our tests on over 100 crystals, our DFT code's and VASP's mean charges of an element differed by 0.01 e in the median, and by about 0.3 e at most, in perchlorates, where our DFT code's match a calculation with all the electrons."}, "notes": ["A Bader charge is not an oxidation state: in a salt it's usually smaller, and in an alloy it also counts how the atoms share the space.", "Our own script averages the atoms' charges, and gives any maximum of the density on a bond between two like atoms of a non-metal or metalloid to those atoms.", "Electrons between the atoms, as in an electride, count as an atom's unless the density has a maximum there.", "The values leave out spin–orbit coupling."], "values": {"mean_charges_e": {"Y": 2.31, "Pd": 1.3, "Au": 1.17, "O": -0.92}, "mean_basin_volumes_Å3": {"Y": 12.4, "Pd": 11.7, "Au": 16.1, "O": 10.1}}, "structure": {"cell": {"a": 7.707}, "sites": [["Y", "2a", 0, 0, 0], ["Pd", "8c", 0.25, 0.25, 0.25], ["Au", "6b", 0, 0.5, 0.5], ["O", "24g", 0, 0.1646, 0.2948]], "relaxed_in": "r²SCAN", "starting_structure": "a calculated one from the Open Quantum Materials Database"}, "ground_state": {"method": "r²SCAN", "program": "our DFT code", "energy_above_hull_meV_per_atom": 50, "magnetic_order": "none"}, "run_times": {"this_property": ["Our DFT code, r²SCAN single point with Bader charges (20 atoms, 8×8×8 k-mesh): 16 s on 16 vCPUs (Intel Xeon)."]}}